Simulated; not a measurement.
{"formula": "CuN3", "space_group": "I4_1/amd", "property": "the gap in a hybrid made for molecules, with unscreened exchange at long range", "method": {"name": "a long-range corrected hybrid, starting from the crystal as relaxed in r²SCAN", "program": "dft", "settings": {"hybrid": "CAM-B3LYP"}, "run_in": "CAM-B3LYP", "as_run": ["The DFT code calculated the crystal as relaxed in r²SCAN, with no atom moved, in CAM-B3LYP, which has 19% exact exchange at short range and 65% at long range, with parameters fitted to molecules."], "in_general": "CAM-B3LYP (Yanai et al., 2004) and LC-ωPBE (Vydrov and Scuseria, 2006) lack a crystal's screening. Spin–orbit coupling and zero-point motion are left out. Allowing for those, in our tests CAM-B3LYP's gaps were 1 to 3 eV too wide in semiconductors and main-group oxides, and LC-ωPBE's 4 to 5, reaching 5 and 7 with partly filled d shells. CAM-B3LYP was within about 1 eV in alkali halides and alkaline-earth fluorides. The DFT code gives the levels and the moments. Our own scripts find the band edges, taking levels between the k-mesh's points from a like hybrid of shorter range."}, "notes": ["The DFT code calculated the crystal as relaxed in r²SCAN, with no atom moved, in CAM-B3LYP, which has 19% exact exchange at short range and 65% at long range, with parameters fitted to molecules."], "values": {"band_gap_by_CAM-B3LYP_in_eV": 5.13}, "structure": {"origin_choice": 2, "cell": {"a": 8.355, "c": 5.779}, "sites": [["Cu", "8c", 0, 0, 0], ["N", "8d", 0, 0, 0.5], ["N", "16h", 0, 0.0562, 0.6864]], "relaxed_in": "r²SCAN", "starting_structure": "a measured one from the Crystallography Open Database"}, "notes_on_the_results": {"notes": ["Band gap (CAM-B3LYP): 5.13 eV, direct, at Γ. r²SCAN's own gap is 1.38 eV, and direct."]}, "run_times": {"this_calculation": ["CAM-B3LYP single point (16 atoms, 5×5×5 k-mesh): 38 s on 16 vCPUs (AMD EPYC).", "The DFT code, double-range-separated hybrid single point with band energies (16 atoms, 5×5×5 k-mesh, bands at 3 k-points): 86 s on 16 vCPUs (Intel Xeon).", "Together these used 33 vCPU-minutes."]}}